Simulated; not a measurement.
{"formula": "Mg6Pd2Ag", "space_group": "P-3m1", "property": "Bader charges", "method": {"name": "r²SCAN, with Bader's analysis of the density", "program": "our DFT code", "known_error": "In our tests on over 100 crystals, our DFT code's and VASP's mean charges of an element differed by 0.01 e in the median, and by about 0.3 e at most, in perchlorates, where our DFT code's match a calculation with all the electrons."}, "notes": ["Sites are numbered by element in the order of the structure's list, and are given only where an element's atoms differ by 0.05 e or more.", "A Bader charge is not an oxidation state: in a salt it's usually smaller, and in an alloy it also counts how the atoms share the space.", "Our own script averages the atoms' charges, and gives any maximum of the density on a bond between two like atoms of a non-metal or metalloid to those atoms.", "Electrons between the atoms, as in an electride, count as an atom's unless the density has a maximum there."], "structure": {"cell": {"a": 4.652, "c": 8.622}, "sites": [["Mg", "2c", 0, 0, 0.3088], ["Mg", "2d", "1/3", "2/3", 0.0969], ["Mg", "2d", "1/3", "2/3", 0.4419], ["Pd", "2d", "1/3", "2/3", 0.7602], ["Ag", "1a", 0, 0, 0]], "relaxed_in": "r²SCAN", "starting_structure": "a calculated one from the Alexandria database"}, "values": {"mean_charges_e": {"Mg": 1.44, "Pd": -3.48, "Ag": -1.67}, "charges_of_unlike_sites_e": {"Mg1": 1.43, "Mg2": 1.54, "Mg3": 1.34}, "mean_basin_volumes_Å3": {"Mg": 7.2, "Pd": 44.2, "Ag": 29.9}}, "ground_state": {"method": "r²SCAN", "program": "our DFT code", "energy_above_hull_meV_per_atom": 41, "magnetic_order": "none"}, "run_times": {"this_property": ["Our DFT code, r²SCAN single point with Bader charges (9 atoms, 648 k-points): 18 s on 4 vCPUs (AMD EPYC)."]}}